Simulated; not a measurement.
{"formula": "TaO(PO4)", "space_group": "Pnma", "property": "a calculation that gave no result", "of": {"calculation": "a search for hops in a learned potential", "settings": {"ion": "O", "by": "interstitial"}}, "method": {"name": "a search for hops in a learned potential, for the crystal as relaxed in r²SCAN", "program": "UPET 0.3.1, and the DFT code"}, "notes": ["The remaining notes are on the crystal's structure and ground state.", "In a wide-gap oxide of Ti, V, Nb, Ta, Mo or W, the gap in r²SCAN is typically 0 to 15% below the measured edge of absorption, by our tests."], "structure": {"cell": {"a": 11.329, "b": 5.366, "c": 6.721}, "sites": [["Ta", "4c", 0.0625, 0.25, 0.1684], ["P", "4c", 0.346, 0.25, 0.9724], ["O", "4a", 0, 0, 0], ["O", "4c", 0.215, 0.25, 0.0295], ["O", "4c", 0.4186, 0.25, 0.1647], ["O", "8d", 0.1278, 0.5155, 0.3533]], "relaxed_in": "r²SCAN", "starting_structure": "a calculated one from the Materials Project"}, "ground_state": {"method": "r²SCAN", "program": "dft", "energy_above_hull_meV_per_atom": 0, "magnetic_order": "none"}, "notes_on_the_results": {"notes": ["No barrier is given for interstitial O, since the search in the learned potential failed to reach the saddle of a hop that may decide the barrier, and a second search, in PET-OMat, gave no sound path either. So DFT had no sound path to calculate. The search ran in the learned potential PET-MAD, in a supercell of 56 atoms that repeats every 8.6 Å, with the crystal's lattice held. The interstitial and its saddles were then relaxed again in a cell of 224 atoms (15.6 Å), whose energies are given. The potential has no notion of charge. In PET-MAD the perfect supercell is slightly unstable: relaxed from small random shifts, its atoms end up to 0.22 Å from their sites, and its energy falls by 0.9 meV per atom, or 0.05 eV in all. The hops are those of the distorted supercell, with one of each kind standing for the rest. The interstitial can rest in several forms. Form A is at (0.93, 0.04, 0.03), with 2 Ta at 2.10 Å and 1 O at 1.49 Å. Form B, which is as low, is a pair of O atoms 1.49 Å apart that share one O1 site. Form C, which is 0.01 eV higher, is a pair of O atoms 1.49 Å apart that share one O1 site. Form D, which is 0.30 eV higher, is at (0.48, 0.09, 0.57), with 2 Ta at 2.06 to 2.10 Å and 1 O at 1.49 Å. Form E, which is 0.31 eV higher, is at (0.02, 0.60, 0.07), with 2 Ta at 2.06 to 2.10 Å and 1 O at 1.49 Å. Form F, which is 0.56 eV higher, is at (0.90, 0.15, 0.22), with 1 Ta at 1.97 Å and 1 O at 1.49 Å. Form G, which is 0.57 eV higher, is at (0.40, 0.15, 0.28), with 1 Ta at 1.97 Å and 1 O at 1.49 Å. Form H, which is 0.45 eV higher, is at (0.68, 0.20, 0.09), with 1 Ta at 2.00 Å and 1 O at 1.48 Å. Energies are counted from the interstitial's lowest form. The interstitial's lowest hops are one from form D to form G, of 2.04 Å, with its saddle at 0.61 eV; one from form C to form D, in which the interstitial only turns in place, 2 atoms moving by 0.80 and 0.78 Å, at 0.61 eV; one from form B to form E, in which the interstitial only turns in place, 2 atoms moving by 0.83 and 0.78 Å, at 0.62 eV; another from form D to form G, of 2.04 Å, at 0.67 eV; one from form E to form F, of 2.63 Å, at 1.03 eV. Of 80 candidate hops, 17 were followed to a saddle. The search dropped 15 of the 80 beforehand, for lying over about 5 eV halfway or for sliding to another resting place. As the potential relaxes them, without DFT, the hops that it followed to a saddle cross the crystal along b at 1.03 eV, which is at best an upper limit. That figure doesn't count as a value. Halfway along, and roughly relaxed by the potential in the smaller cell, 2 hops whose saddles weren't reached lie at 0.45 eV and 0.58 eV. The search broke down there, so that is no result. One of their bands had its highest image at 1.48 eV when given up, which is no result either. The search was then repeated with PET-OMat as the potential. As the potential relaxes them, without DFT, the hops that it followed to a saddle cross the crystal along b at 0.39 eV, which fails a check and may be far off. That figure doesn't count as a value. Halfway along, and roughly relaxed by the potential in the smaller cell, 3 hops whose saddles weren't reached lie at 0.01 eV (though its saddle is probably over 0.56), 0.50 eV and 0.61 eV. The search broke down there, so that is no result. One of their bands had its highest image at 26.91 eV when given up, which is no result either. Every barrier, place, length and energy here, but the perfect crystal's, comes from structures that the learned potential relaxed and DFT didn't. Fixed settings of the search for hops, unless a run says otherwise: BFGS relaxes the defect's forms to 0.015 eV/Å or for 150 steps, whichever comes first. Each hop is first relaxed halfway along, in up to 5 of the roomiest ways past the atoms in between. Only hops that may bear on a barrier, and a few more, get a band, by one of those ways. Another way gets one only if its middle lies below that band's top, so a lower way can be missed. A band starts with 5 to 9 images between its ends, and has springs of 1 eV/Å² and the improved tangent. FIRE moves it to 0.3 eV/Å or for 25 steps, and then, with its top image climbing and looser limits for the others, to 0.04 eV/Å or for 80 steps. A band that passes a resting place is split there. A top image that hasn't settled is then moved on its own, by BFGS. A hop is given up if its ends relax to other places, if over 0.12 eV/Å is left on its top image, or if an atom jumps over 2.2 Å between images. In a larger cell BFGS relaxes each form and saddle to 0.01 eV/Å or for 110 steps, with a saddle kept from moving along its unstable mode, or along its band if none is found. It counts as lost there if its fastest atom's distance to one of its 4 nearest neighbours changes by over 0.3 Å. Any band still running 120 minutes into the search is stopped, and so is any relaxation at 180 minutes. Fixed settings of the denser bands in PET-MAD: up to 12 hops that still have no saddle, and may decide the easiest path or the barrier that was asked for, get such bands from two starts, and keep the lower. Those have 7 to 35 images between their ends, whatever number the run has set, and springs of 5 eV/Å². FIRE moves them whole for up to 250 steps, and only then do their top images climb, by BFGS. They are given up 220 minutes into the search, and in this potential the search's other two limits on time are 180 minutes longer than usual. Within one search, any second potential only recalculates the energies, with no atom moved, and its figures aren't given here.", "The remaining notes are on the crystal's structure and ground state.", "The crystal's relaxation began in space group P2_1/m with 28 atoms in the primitive cell, and ended within 0.03 Å of the higher symmetry of space group Pnma."]}, "run_times": {"this_calculation": ["The learned potential PET-MAD, relaxations and nudged elastic bands for an interstitial's hops, then single points of the smaller cell in PET-OMat (57 atoms, at least 17 paths, minima and saddles relaxed again with 225 atoms): 4.0 h on 16 vCPUs (Intel Xeon).", "The learned potential PET-OMat, relaxations and nudged elastic bands for an interstitial's hops, then single points of the smaller cell in PET-MAD (57 atoms, at least 25 paths, minima and saddles relaxed again with 225 atoms): 5.1 h on 16 vCPUs (AMD EPYC).", "Together these used 146 vCPU-hours."]}}